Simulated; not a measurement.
{"formula": "Ti2NiPd6", "space_group": "Fmmm", "property": "relaxed structure and formation energy", "method": {"name": "r²SCAN", "program": "dft", "known_error": "On alloys and other crystals with few anions or none in our tests, it missed measured formation enthalpies by 0.05 eV per atom and volumes by 1.5% on average. Its competing phases and elements may have used any of our builds. Put on one zero, their energies agreed within 0.13 meV per atom in nine of ten, but about one magnetic run in fifty ended in another state."}, "notes": ["A learned potential took the relaxation's first steps, and DFT finished it. No distortion of lower symmetry was looked for, except any that an order of spins or orbitals brings, so the crystal may be unstable against one.", "The hull is built from a list of measured and predicted phases of these elements, in the same method. Most of those were relaxed by a learned potential and then loosely by DFT, which in a few left the potential's cell as it was.", "In our tests the cohesive energies of 22 transition metals missed by 0.4 eV per atom on average, and a compound carries its elements' errors in proportion.", "The states at the Fermi level are averaged over about 0.1 eV.", "A label such as Pd1 counts that element's sites, in the structure's order.", "The formation energy is relative to ω-Ti (lower in r²SCAN than its usual form), ferromagnetic fcc Ni and fcc Pd (ferromagnetic in r²SCAN, unlike the real metal; the moments lower that metal by about 10 meV per Pd atom).", "Our list of phases has no other structure of this formula, so none was compared."], "values": {"formation_energy_eV_per_atom": -0.534, "energy_above_hull_meV_per_atom": 51, "cohesive_energy_eV_per_atom": 4.83, "band_gap_eV": 0.0, "states_at_fermi_level_per_eV_per_atom": 0.3, "unenhanced_sommerfeld_coefficient_mJ_per_K2_per_mol_of_atoms": 0.71, "density_g_per_cm3": 10.07, "volume_Å3_per_atom": 14.52, "magnetic_order": "none", "dimensions_of_bonding": 3, "is_polar": false, "nearest_neighbours_Å": {"Ti–Pd": 2.52, "Ti–Ni": 2.63}, "neighbours": {"Ti": "8 Pd (2 at 2.52, 4 at 2.62 and 2 at 2.77 Å), 2 Ni at 2.63 Å and 2 Ti at 3.15 Å", "Ni": "4 Ti at 2.63 Å and 8 Pd (4 at 2.64 and 4 at 2.69 Å) [cuboctahedron]", "Pd1": "2 Ti at 2.52 Å, 2 Ni at 2.69 Å and 8 Pd (2 at 2.75, 4 at 2.82 and 2 at 2.87 Å) [cuboctahedron]", "Pd2": "3 Ti (2 at 2.62 and 1 at 2.77 Å), 1 Ni at 2.64 Å and 8 Pd at 2.75 to 2.93 Å [cuboctahedron]"}, "shortest_distances_of_other_pairs_Å": {"Ni–Ni": 3.94}, "lowest_mixture_of_other_formulas": [{"formula": "TiPd3", "space_group": "P6_3/mmc", "share_of_atoms": 0.889, "formation_energy_eV_per_atom": -0.658, "structure_is_from": "the Materials Project"}, {"formula": "Ni", "share_of_atoms": 0.111}], "energy_above_that_mixture_meV_per_atom": 51}, "structure": {"cell": {"a": 3.939, "b": 11.153, "c": 11.901}, "sites": [["Ti", "8i", 0, 0, 0.3535], ["Ni", "4a", 0, 0, 0], ["Pd", "8h", 0, 0.3363, 0], ["Pd", "16m", 0, 0.1526, 0.1693]], "relaxed_in": "r²SCAN", "before_relaxation": {"source": "a calculated one from the Alexandria database", "space_group": "Fmmm", "cell": {"a": 3.993, "b": 11.238, "c": 12.014}, "sites": [["Ti", "8i", 0, 0, 0.3529], ["Ni", "4a", 0, 0, 0], ["Pd", "8h", 0, 0.3365, 0], ["Pd", "16m", 0, 0.1524, 0.1696]]}}, "notes_on_the_results": {"notes": ["No lower state came from starting with parallel or opposed spins.", "Its electrons could fill whole bands, but these overlap the next by at least 1.30 eV."]}, "run_times": {"relaxation_and_ground_state": ["The learned potential PET-OMat, first guess at the structure, which DFT may not use (9 atoms): 9 s on 4 vCPUs (AMD EPYC).", "r²SCAN single point, 8 runs (9 atoms): from 12 s (81 k-points, spin-polarised) to 36 s (324 k-points, spin-polarised, light settings) on 4 vCPUs (AMD EPYC), summing to 2.8 min.", "r²SCAN single point, 4 runs (18 atoms, 160 k-points, spin-polarised, light settings): 18 to 21 s each on 16 vCPUs (AMD EPYC), summing to 77 s.", "r²SCAN relaxation (9 atoms, 375 k-points, 6 steps): 14 s on 16 vCPUs (AMD EPYC).", "r²SCAN single point with band energies (9 atoms, 375 k-points, bands at 259 k-points): 15 s on 16 vCPUs (AMD EPYC).", "Together these used 40 vCPU-minutes."]}}